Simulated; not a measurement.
{"material": "amorphous SiO₂/largely crystalline HfO₂ with an oxide layer of 50% Be and 50% Tm", "family": "dipole layers between amorphous silica and largely crystalline hafnia", "design": {"dopant": "Be", "codopant": "Tm", "share": 50}, "added_cations_1e14_per_cm2": {"Be": 3.63, "Tm": 3.63}, "method": "Learned potentials made this structure. NEP89 quenched the two films, and PET-MAD relaxed them, and then, with every mass set to 25 u, melted the middle of the stack at 5000 K, held it at 3200 K for 4.5 ps, cooled it to 1400 K in 9 ps and then to 100 K, and relaxed it. r²SCAN in our DFT code at 500 eV (PAW, Γ point, dipole correction) then relaxed it for up to 12 steps, towards 0.12 eV/Å. Atoms tagged 0 stayed where the potentials put them, and those tagged 2 moved as one body. The undoped stacks' and crystalline oxides' values were calculated beforehand in our DFT code, with the same PAW files. A threshold shift is the vacuum step of a blank, which is the same stack with a layer of HfO₂, less this stack's. The learned potential is poor for open 4f shells, so it melted Lu in place of Tm, and only the DFT relaxation tells the two apart. There Tm is trivalent, with its 4f electrons held in the core, so their levels are left out of the gap.", "check_against_measurements": "This method missed its check: for six elements, differences between mean shifts were 0.32 V off, where 0.25 was allowed and predicting no change gives 0.44. That supports a large change's direction, and not its size. The other quantities are unchecked. No measured shift was compared for Be. No measured shift was compared for Tm.", "limits": "There is no silicon channel, gate metal or fixed charge, and the layer was put at the interface by hand. The potentials have no explicit long-range electrostatics. PET-MAD's energies favour large dipoles more than r²SCAN's do, so it probably exaggerates differences between layers. The slab's free faces can set its gap. The melt's height is fixed by an assumed volume for each oxide, which the added thickness mostly repeats.", "note": "This is one small glass. Its step scatters from glass to glass by 0.6 to 1.2 V, depending on the layer, so only the mean of many is a prediction. A state's shares are as our DFT code divides it among the atoms, and another division would give other shares.", "caution": "Some of these results are doubtful; see the notes after them.", "zero_of_the_shifts": "The blank only adds HfO₂ to HfO₂, which should shift nothing, yet its vacuum step lies 0.26 ± 0.05 V from that of the stack with no layer, for an unknown cause. So the zero of these shifts is unsure by about that much, and those from the blank were mostly more negative than the measured ones. This layer's mean shift is negative from the blank and positive from the stack with no layer, so the calculation doesn't show which way it moves a threshold.", "threshold_shift_of_all_cells_V": {"mean": -0.06, "standard_error": 0.083, "cells": 127, "mean_from_the_stack_with_no_layer": 0.203}, "r2SCAN": {"vacuum_step_hafnia_less_silica_eV": -1.722, "slab_gap_eV": 4.021, "highest_filled_state_shares": {"Si": 0.04, "O": 0.95, "Hf": 0.0, "Tm": 0.01, "Be": 0.0}, "lowest_empty_state_shares": {"Si": 0.0, "O": 0.39, "Hf": 0.61, "Tm": 0.0, "Be": 0.0}, "threshold_shift_V": 0.871, "largest_force_left_eV_per_angstrom": 0.075, "dopants": {"Be": {"effective_coordination_number": 3.15, "oxygen_bond_angstrom": 1.567, "share_of_its_oxygens_on_Si": 0.83, "share_of_its_oxygens_on_Hf": 0.25}, "Tm": {"effective_coordination_number": 4.66, "oxygen_bond_angstrom": 2.174, "share_of_its_oxygens_on_Si": 0.5, "share_of_its_oxygens_on_Hf": 0.72}}, "Si_O_Si_bridges": 38, "oxygens_on_one_Si": 20, "O_O_bonds": 0}, "structure_from_the_learned_potentials": {"cell_angstrom": [10.5, 10.5, 28.0], "elements": "Si O Si O O O O O O Si O O O O Si Si O Si O Si O O O O Si O Si Si O O Si O O Si Si Si O O O Si O Si O O O Si Si Si Si O O O O O O O O O O O Si Si O O Si O O Si O O O O O O O Hf Hf O O Hf O O O Hf O O Hf O Hf O O Hf O Hf O O Hf Hf O O Hf O O Hf O O O O Hf Hf Hf O O O O O Hf O Hf O O O O O O O O Hf Hf O O O Hf Hf Hf O O O O O O Hf Hf O O Tm O Tm Be Tm Be O O Tm O O Be O O O Be O", "tags": "000101000011010100011110011110011111011001010010000110010001110111100011112121111121212121212111112212112121222211122122222112111221221212221222111111111111111111", "positions_angstrom": [[9.522, 5.212, 6.246], [1.116, 10.161, 7.456], [8.882, 2.516, 6.239], [0.802, 10.251, 11.51], [2.77, 6.05, 5.413], [5.356, 2.497, 15.088], [8.828, 3.955, 5.462], [6.67, 3.954, 8.812], [2.35, 8.626, 5.531], [1.227, 9.735, 5.867], [8.196, 8.971, 12.581], [9.78, 5.402, 12.42], [7.623, 1.512, 5.972], [4.618, 8.362, 9.834], [9.323, 7.994, 6.186], [3.347, 4.423, 9.004], [2.025, 3.406, 5.151], [4.542, 7.228, 8.696], [2.175, 1.933, 7.202], [1.89, 9.506, 10.633], [8.704, 1.018, 10.413], [0.564, 1.64, 9.196], [2.718, 2.229, 11.512], [5.944, 7.46, 7.878], [6.15, 8.318, 6.498], [4.606, 0.265, 11.34], [7.284, 8.306, 11.426], [10.399, 7.966, 9.216], [2.648, 0.242, 9.61], [8.635, 5.38, 7.613], [1.447, 2.0, 5.744], [7.089, 9.331, 10.182], [6.155, 2.348, 10.79], [4.159, 4.988, 14.252], [9.118, 5.823, 10.99], [1.522, 3.333, 11.223], [1.71, 0.561, 5.024], [4.205, 3.065, 9.24], [5.783, 8.49, 12.179], [3.375, 7.465, 5.982], [9.518, 6.581, 5.403], [3.781, 2.449, 15.454], [7.717, 8.217, 6.078], [4.224, 5.766, 9.35], [3.365, 7.484, 7.607], [2.111, 4.739, 6.127], [10.086, 5.205, 16.292], [8.258, 4.146, 8.589], [6.875, 0.624, 7.138], [3.033, 4.495, 7.423], [9.944, 7.774, 7.692], [6.743, 0.485, 13.709], [0.012, 2.739, 11.376], [5.924, 9.937, 6.59], [8.842, 2.826, 7.837], [9.512, 9.147, 9.805], [4.935, 7.755, 5.526], [0.576, 4.932, 6.626], [10.242, 9.147, 5.497], [1.427, 8.407, 9.546], [8.328, 10.223, 9.579], [5.807, 2.676, 9.293], [5.98, 1.523, 8.13], [10.21, 6.646, 10.12], [4.558, 9.146, 11.256], [8.797, 4.501, 10.089], [7.775, 6.796, 11.108], [1.67, 0.915, 8.354], [10.326, 1.927, 5.867], [8.086, 10.448, 7.983], [2.015, 4.268, 9.969], [2.993, 8.847, 11.637], [8.534, 1.06, 19.323], [7.33, 9.066, 15.023], [1.407, 4.69, 22.972], [10.183, 7.119, 18.784], [8.412, 6.135, 21.442], [9.829, 6.798, 16.741], [3.448, 1.68, 16.83], [9.841, 3.043, 18.903], [2.592, 3.692, 18.583], [1.024, 8.796, 18.419], [6.655, 2.3, 20.966], [10.09, 10.376, 18.258], [1.4, 2.247, 22.909], [5.614, 5.367, 14.789], [3.156, 3.543, 22.548], [0.826, 5.326, 15.257], [6.657, 3.55, 22.552], [7.941, 3.586, 18.855], [4.91, 9.941, 22.968], [2.834, 7.899, 18.833], [10.154, 7.542, 20.951], [3.798, 4.915, 17.698], [5.632, 3.838, 17.638], [10.384, 4.642, 17.795], [7.983, 0.558, 15.393], [6.396, 9.064, 19.088], [6.66, 10.27, 21.155], [8.413, 9.947, 22.966], [6.807, 5.418, 18.544], [3.16, 5.014, 21.156], [9.359, 9.935, 16.451], [6.753, 1.906, 18.422], [10.156, 10.269, 21.145], [4.874, 5.787, 19.268], [3.155, 2.292, 20.96], [9.456, 1.096, 14.114], [4.91, 0.884, 21.446], [10.16, 8.796, 22.534], [1.408, 0.881, 21.434], [10.148, 2.296, 20.955], [2.873, 1.981, 14.225], [4.968, 1.3, 19.308], [1.617, 4.07, 12.699], [8.408, 2.254, 22.918], [4.91, 6.132, 21.445], [3.137, 6.154, 13.84], [3.161, 8.795, 22.539], [6.67, 7.548, 20.96], [3.163, 7.541, 20.956], [3.162, 10.266, 21.148], [4.904, 4.693, 22.976], [4.457, 9.032, 19.051], [1.399, 0.87, 19.311], [1.409, 7.499, 22.904], [3.209, 6.752, 17.319], [3.074, 1.811, 18.764], [6.931, 3.976, 15.514], [8.419, 7.504, 22.917], [6.659, 5.02, 21.163], [1.466, 6.391, 19.387], [8.408, 0.888, 21.44], [1.409, 6.127, 21.438], [1.168, 6.115, 13.529], [4.903, 2.25, 22.922], [8.518, 6.129, 19.39], [4.915, 7.5, 22.915], [8.409, 4.698, 22.973], [10.158, 5.014, 21.152], [10.244, 1.788, 17.548], [6.665, 8.797, 22.544], [10.155, 3.544, 22.544], [1.411, 9.941, 22.959], [0.527, 7.925, 13.609], [9.537, 3.241, 13.397], [7.46, 3.33, 13.617], [8.024, 7.943, 16.588], [2.909, 2.965, 13.035], [10.142, 9.727, 13.116], [3.486, 1.133, 10.742], [6.52, 7.477, 18.021], [6.751, 10.443, 17.722], [5.824, 2.163, 12.825], [4.236, 3.855, 13.076], [9.106, 4.256, 15.373], [10.053, 1.69, 10.315], [3.501, 4.151, 15.666], [8.834, 8.736, 18.704], [7.442, 5.6, 16.691], [6.961, 9.473, 13.584], [7.488, 2.175, 16.519]]}, "structure_after_r2SCAN": {"cell_angstrom": [10.5, 10.5, 28.0], "elements": "Si O Si O O O O O O Si O O O O Si Si O Si O Si O O O O Si O Si Si O O Si O O Si Si Si O O O Si O Si O O O Si Si Si Si O O O O O O O O O O O Si Si O O Si O O Si O O O O O O O Hf Hf O O Hf O O O Hf O O Hf O Hf O O Hf O Hf O O Hf Hf O O Hf O O Hf O O O O Hf Hf Hf O O O O O Hf O Hf O O O O O O O O Hf Hf O O O Hf Hf Hf O O O O O O Hf Hf O O Tm O Tm Be Tm Be O O Tm O O Be O O O Be O", "tags": "000101000011010100011110011110011111011001010010000110010001110111100011112121111121212121212111112212112121222211122122222112111221221212221222111111111111111111", "positions_angstrom": [[9.522, 5.212, 6.246], [1.116, 10.161, 7.456], [8.882, 2.516, 6.239], [0.817, 10.289, 11.469], [2.77, 6.05, 5.413], [5.412, 2.493, 14.997], [8.828, 3.955, 5.462], [6.67, 3.954, 8.812], [2.35, 8.626, 5.531], [1.227, 9.735, 5.867], [8.202, 8.938, 12.537], [9.811, 5.362, 12.378], [7.623, 1.512, 5.972], [4.608, 8.366, 9.826], [9.323, 7.994, 6.186], [3.355, 4.428, 8.991], [2.025, 3.406, 5.151], [4.542, 7.228, 8.696], [2.175, 1.933, 7.202], [1.9, 9.513, 10.616], [8.718, 0.973, 10.428], [0.557, 1.628, 9.184], [2.745, 2.235, 11.404], [5.944, 7.46, 7.878], [6.15, 8.318, 6.498], [4.618, 0.26, 11.331], [7.29, 8.272, 11.39], [10.405, 7.952, 9.214], [2.666, 0.23, 9.581], [8.635, 5.38, 7.613], [1.447, 2.0, 5.744], [7.082, 9.301, 10.152], [6.184, 2.299, 10.736], [4.221, 5.008, 14.098], [9.132, 5.799, 10.97], [1.526, 3.315, 11.139], [1.71, 0.561, 5.024], [4.216, 3.077, 9.226], [5.792, 8.471, 12.16], [3.375, 7.465, 5.982], [9.518, 6.581, 5.403], [3.828, 2.456, 15.303], [7.717, 8.217, 6.078], [4.223, 5.77, 9.358], [3.365, 7.484, 7.607], [2.111, 4.739, 6.127], [10.19, 5.147, 16.146], [8.258, 4.146, 8.589], [6.875, 0.624, 7.138], [3.033, 4.495, 7.423], [9.944, 7.774, 7.692], [6.738, 0.433, 13.638], [0.039, 2.703, 11.353], [5.924, 9.937, 6.59], [8.842, 2.826, 7.837], [9.508, 9.119, 9.814], [4.935, 7.755, 5.526], [0.576, 4.932, 6.626], [10.242, 9.147, 5.497], [1.431, 8.397, 9.55], [8.329, 10.196, 9.574], [5.808, 2.68, 9.268], [5.98, 1.523, 8.13], [10.223, 6.622, 10.1], [4.563, 9.142, 11.25], [8.809, 4.474, 10.083], [7.777, 6.758, 11.084], [1.67, 0.915, 8.354], [10.326, 1.927, 5.867], [8.086, 10.448, 7.983], [1.988, 4.268, 9.894], [2.996, 8.86, 11.633], [8.63, 1.039, 19.124], [7.248, 8.991, 14.934], [1.495, 4.69, 22.778], [10.275, 7.125, 18.601], [8.5, 6.135, 21.248], [9.929, 6.737, 16.581], [3.463, 1.668, 16.657], [9.94, 2.947, 18.689], [2.708, 3.705, 18.408], [1.118, 8.808, 18.204], [6.743, 2.299, 20.772], [10.157, 10.33, 17.99], [1.488, 2.246, 22.715], [5.666, 5.37, 14.669], [3.244, 3.542, 22.354], [0.924, 5.26, 15.112], [6.745, 3.549, 22.358], [8.049, 3.567, 18.688], [4.998, 9.941, 22.774], [2.923, 7.906, 18.624], [10.242, 7.542, 20.757], [3.893, 4.929, 17.508], [5.718, 3.842, 17.475], [10.496, 4.562, 17.635], [7.936, 0.482, 15.312], [6.48, 9.078, 18.901], [6.748, 10.269, 20.961], [8.501, 9.947, 22.772], [6.897, 5.402, 18.392], [3.248, 5.013, 20.962], [9.425, 9.816, 16.202], [6.84, 1.916, 18.251], [10.245, 10.268, 20.95], [4.954, 5.783, 19.097], [3.243, 2.292, 20.766], [9.42, 1.076, 14.042], [4.998, 0.884, 21.252], [10.248, 8.796, 22.34], [1.496, 0.88, 21.239], [10.237, 2.296, 20.76], [2.983, 1.969, 14.04], [5.054, 1.292, 19.115], [1.697, 4.075, 12.59], [8.496, 2.254, 22.724], [4.998, 6.132, 21.251], [3.203, 6.176, 13.684], [3.25, 8.794, 22.344], [6.758, 7.547, 20.766], [3.252, 7.54, 20.762], [3.25, 10.265, 20.954], [4.992, 4.693, 22.782], [4.546, 9.042, 18.874], [1.436, 0.94, 19.112], [1.498, 7.499, 22.71], [3.317, 6.77, 17.121], [3.152, 1.823, 18.588], [6.984, 3.967, 15.374], [8.508, 7.503, 22.722], [6.747, 5.02, 20.968], [1.563, 6.404, 19.191], [8.496, 0.888, 21.246], [1.497, 6.127, 21.244], [1.23, 6.081, 13.39], [4.991, 2.25, 22.728], [8.62, 6.124, 19.198], [5.003, 7.5, 22.72], [8.497, 4.697, 22.779], [10.247, 5.014, 20.958], [10.273, 1.727, 17.274], [6.753, 8.797, 22.35], [10.244, 3.543, 22.35], [1.499, 9.941, 22.765], [0.547, 7.875, 13.446], [9.548, 3.172, 13.335], [7.477, 3.299, 13.499], [8.073, 7.846, 16.402], [2.978, 2.997, 12.886], [10.15, 9.713, 13.08], [3.51, 1.116, 10.69], [6.599, 7.465, 17.89], [6.862, 10.438, 17.504], [5.811, 2.104, 12.753], [4.309, 3.873, 12.928], [9.166, 4.226, 15.26], [10.076, 1.629, 10.326], [3.55, 4.151, 15.5], [8.918, 8.724, 18.507], [7.52, 5.595, 16.547], [6.928, 9.418, 13.501], [7.551, 2.174, 16.372]]}, "notes_on_the_results": {"known_limit": "Where our DFT code holds a lanthanide's 4f shell in the core, it uses pslibrary's PAW files with an added f projector. That projector was set by agreement with VASP, so a repeat in VASP isn't wholly independent. "}, "run_times": ["melt and quench of 2 cells with the learned potential PET-MAD, 64 runs (162 atoms): 2,083 to 5,245 s each on 4 vCPUs (AMD EPYC, Intel Xeon).", "r²SCAN relaxation in our DFT code, 128 runs (162 atoms): 116 to 1,040 s each on 16 vCPUs (AMD EPYC, Intel Xeon).", "HSE06 single point in our DFT code, 4 runs (162 atoms): 441 to 1,067 s each on 16 vCPUs (AMD EPYC, Intel Xeon)."]}